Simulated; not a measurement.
{"formula": "AgCuGa2Se4", "space_group": "I-4", "property": "surface energy and band edges", "of": {"face": "(1 0 2)", "terminations": ["half a plane of Se, with Se at 1.78 Å beneath it as cut", "half a plane of Se, with AgCuGa2Se2 at 0.11 Å beneath it as cut"]}, "method": {"name": "r²SCAN on a slab", "program": "dft"}, "notes": ["The cut leaves half of one plane on each side, and a face that ends in a whole plane can have very different values.", "The cut breaks 4.3 Ga–Se (2.42 to 2.44 Å), 2.7 Ag–Se (2.61 Å) and 2.7 Cu–Se (2.43 Å) bonds per nm², for the two new faces together.", "The slab's two sides differ, so its energy and stress are their means, and any pair of numbers is in the order of the terminations.", "The slab is bare and stoichiometric. A learned potential (PET-OMat) chose its cut.", "The remaining notes are on the crystal's structure and ground state.", "r²SCAN puts Cu's and Ag's filled d levels too high, so such a compound's gap is typically 0.6 to 1.1 eV too narrow, and can close."], "caution": "Some of these results are doubtful; see the notes after them.", "structure": {"cell": {"a": 5.785, "c": 11.144}, "sites": [["Ag", "2a", 0, 0, 0], ["Cu", "2c", 0, 0.5, 0.25], ["Ga", "2b", 0, 0, 0.5], ["Ga", "2d", 0, 0.5, 0.75], ["Se", "8g", 0.2352, 0.2361, 0.3682]], "relaxed_in": "r²SCAN", "starting_structure": "a calculated one from the Materials Project", "slab": {"atoms": 144, "thickness_A": 18.1, "surface_cell": {"a": 11.57, "b": 16.06, "gamma": 90.0}}}, "values": {"mean_surface_energy_J_per_m2": null, "ionisation_energy_eV": null, "electron_affinity_eV": null}, "ground_state": {"method": "r²SCAN", "program": "dft", "energy_above_hull_meV_per_atom": 11, "magnetic_order": "none"}, "notes_on_the_results": {"notes": ["As cut, the slab has an electric field inside, from a polar cut or from charge that passes between its sides, and it wasn't relaxed. Another termination of this face needn't have one. Such a field tilts a slab's levels, and makes its energy depend on its thickness. So its figures are unreliable, and none is given as a value."], "on_the_method": {"known_error": "None applies, since it gives no value."}}, "run_times": {"this_property": ["The learned potential PET-OMat, first guess at the structure, which DFT may not use (8 atoms): 9 s on 4 vCPUs (AMD EPYC).", "The learned potential PET-OMat, screening and relaxations of candidate slabs, 3 runs (at most 128 atoms): from 41 s (1 face) to 7.2 min (14 faces) on 16 vCPUs, summing to 9.3 min.", "r²SCAN single point, 19 runs: from 16 s (48 atoms, 3 k-points, cell with vacuum) to 12 min (144 atoms, 20 k-points, cell with vacuum) on 16 vCPUs (AMD EPYC), summing to 35 min.", "r²SCAN single point, 6 runs: from 30 s (8 atoms, 225 k-points) to 42 s (24 atoms, 9 k-points, cell with vacuum) on 4 vCPUs (AMD EPYC), summing to 3.6 min.", "r²SCAN relaxation in a fixed cell, 8 runs (cell with vacuum): from 30 s (24 atoms, 16 k-points, 5 steps) to 1.9 min (72 atoms, 8 k-points, 6 steps) on 16 vCPUs (AMD EPYC), summing to 7.5 min.", "r²SCAN single point with band energies, 4 runs (cell with vacuum): from 64 s (32 atoms, 25 k-points, bands at 29 k-points) to 3.2 min (72 atoms, 10 k-points, bands at 22 k-points) on 16 vCPUs (AMD EPYC), summing to 6.8 min.", "r²SCAN single point with band energies, 2 runs (8 atoms, bands at 1 k-point): 9 s (75 k-points) and 12 s (5×5×5 k-mesh) on 4 vCPUs (AMD EPYC).", "HSE06 single point with band energies (8 atoms, 75 k-points, bands at 1 k-point): 22 s on 16 vCPUs (AMD EPYC).", "HSE06 single point, 4 runs (cell with vacuum): from 6.2 min (24 atoms, 9 k-points) to 26 min (48 atoms, 3 k-points) on 16 vCPUs (AMD EPYC), summing to 48 min.", "Together these used 29 vCPU-hours.", "These runs were for 5 cuts of its faces together."]}}